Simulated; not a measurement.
{"formula": "Ag4Zn4In", "space_group": "I4/mmm", "property": "optical response and colour of a metal", "method": {"name": "r²SCAN", "program": "dft", "known_error": "In our tests on 21 metals, its reflectance near 633 nm missed the measured one by 4 percentage points in the median, but by 19 to 28 in copper, TiN and AuAl₂, and in an earlier test by 38 in VN."}, "notes": ["The spectrum is that of independent particles, without local fields or spin–orbit coupling. The free electrons' damping isn't calculated, but taken as 0.1 eV. The transitions between bands are smeared by 0.1 eV, and their lifetimes, which would smooth peaks and dips, are left out.", "A reflectance is a flat surface's at normal incidence, and the colour is that of its mirror reflection in daylight. They and ε are means over polarisations. The film is free-standing and has that mean ε, and the sunlight is AM1.5G. The sphere is far smaller than the wavelength, and a value for a range is a mean over photon energy. The dip is the lowest clear local minimum from 390 to 750 nm, and its place is only rough.", "r²SCAN puts the filled d bands of Ag too high, so any transitions from them begin too low, in a true metal by some tenths of an eV.", "The lowest plasmon is taken as the first energy at which ε₁ rises through zero with an ε₂ under 2, or under 5 if that zero is sharp. The strongest peak of energy loss can lie far higher. Over 8 eV ε₁ often grazes zero, so the plasmon can be many eV wide, and another zero could have counted. Its energy hasn't been tested against measurement."], "values": {"unscreened_plasma_energy_of_free_electrons_eV": 8.57, "least_unscreened_plasma_energy_over_polarisations_eV": 8.29, "polarisation_of_plasmon_and_onset": "none, as they are those of the mean ε", "lowest_plasmon_eV": 9.87, "interband_onset_eV": null, "reflectance_percent": {"450 nm": 73, "550 nm": 75, "633 nm": 80, "650 nm": 81}, "permittivity_at_633_nm": {"ε1": -20, "ε2": 13}, "dip_in_reflectance": {"wavelength_nm": 420, "reflectance_percent": 72}, "interband_ε2": {"0.5 eV": 34, "0.75 eV": 32, "1 eV": 33, "1.25 eV": 32, "1.5 eV": 21, "2 eV": 13, "3 eV": 8.7, "5 eV": 3.0}, "plasmonic_quality_−ε1/ε2_at_633_nm": 1.5, "colour_CIELAB": {"L*": 90, "a*": 1, "b*": 2, "C*": 2}, "sunlight_absorbed_by_an_opaque_piece_percent": 18, "daylight_through_a_10_nm_film_percent": 23, "width_of_hyperbolic_range_eV": 0.0, "absorption_of_a_small_sphere_in_water_um2_per_um3": {"400 to 700 nm": 12, "700 to 1350 nm": 1.8}, "mean_interband_ε2_from_800_to_2500_nm": 30}, "structure": {"cell": {"a": 8.707, "c": 3.908}, "sites": [["Ag", "8i", 0.3273, 0, 0], ["Zn", "8h", 0.326, 0.326, 0], ["In", "2a", 0, 0, 0]], "relaxed_in": "r²SCAN", "starting_structure": "a calculated one from the Alexandria database"}, "ground_state": {"method": "r²SCAN", "program": "dft", "energy_above_hull_meV_per_atom": 64, "magnetic_order": "none"}, "notes_on_the_results": {"notes": ["The free electrons' plasma energy is 8.57 eV (8.3 across c and 9.1 along c). With the transitions between bands, the lowest plasmon lies at 9.87 eV, where the mean ε₁ rises through zero and ε₂, with the free electrons' part, is 1.5.", "The mean ε₂ of the transitions between bands is already over 1 at 0.3 eV, the lowest energy that is looked at, so no onset is given. A clear window, in which it stays under 1 just above the plasmon, is looked for only where the plasmon lies under 5 eV.", "At 633 nm, depending on the polarisation, it reflects 81% across c and 77% along c, a contrast of 4 points.", "The absorption of a small sphere of it in water has no strong, clear peak between 0.5 and 5 eV, but rises to 164 μm² per μm³ by 5 eV. The sphere's plasmon needs ε₁ near −3.5 and a small ε₂."]}, "run_times": {"this_property": ["r²SCAN single point with independent-particle optics (9 atoms, 375 k-points, 115 bands, k·p interpolation between the k-points): 72 s on 4 vCPUs (Intel Xeon)."]}}